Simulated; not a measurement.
{"formula": "Zr3RuRh2Ga3", "space_group": "P-62m", "property": "orbital make-up of the electronic states", "method": {"name": "r²SCAN, with Löwdin's projections of the states", "program": "our DFT code", "known_error": "In our tests on 61 crystals, our DFT code and VASP agreed within 0.05 eV on a centre and 1 point on a share nine times in ten, but another choice of orbitals often changes a share by 10 to 60% of itself, and typically moves a centre by 0.1 eV, or by 0.3 for an early metal's d and 0.7 for a metal's p."}, "notes": ["Our DFT code projects the states on free atoms' orbitals, made orthogonal by Löwdin's method, and our own script averages over energy, so counts and shares are approximate.", "A shell's centre is the mean energy of the middle 80% of its filled states, over all its element's atoms, and its marks are the means around their 10% and 90% points. Its count includes its share of the bonds, so a formally empty shell has one too.", "Energies are from the Fermi level, and states are counted down to −12 eV, or −17 for Zr 4d, Ga 4s and Ga 4p. A shell may have gaps between its marks, so its centre is a mean and needn't be a level. Weight in a distant band can pull a mark far out, and the centre too.", "Densities of states are of both spins, and are converged to about 5%, except beside narrow peaks and in dips. Those at the Fermi level are averaged over about 0.1 eV, so beside a steep edge they take in its tail.", "The rest of the states lies in shells that aren't named, such as most elements' outer s, or in no orbital, as between the atoms. Most metals' empty p shells aren't projected on, so their neighbours' counts and shares take in part of that weight."], "structure": {"cell": {"a": 7.31, "c": 3.265}, "sites": [["Zr", "3f", 0.3884, 0, 0], ["Ru", "1a", 0, 0, 0], ["Rh", "2d", "1/3", "2/3", 0.5], ["Ga", "3g", 0.7229, 0, 0.5]], "relaxed_in": "r²SCAN", "starting_structure": "a calculated one from the Open Quantum Materials Database"}, "values": {"filled_shells": {"Zr 4d": {"electrons_per_atom": 2.9, "centre_eV": -2.45, "lower_mark_eV": -5.5, "upper_mark_eV": -0.4}, "Ru 4d": {"electrons_per_atom": 7.4, "centre_eV": -2.32, "lower_mark_eV": -4.5, "upper_mark_eV": -1.0}, "Rh 4d": {"electrons_per_atom": 8.3, "centre_eV": -3.0, "lower_mark_eV": -4.2, "upper_mark_eV": -1.6}, "Ga 4s": {"electrons_per_atom": 1.1, "centre_eV": -6.92, "lower_mark_eV": -8.4, "upper_mark_eV": -2.7}, "Ga 4p": {"electrons_per_atom": 2.2, "centre_eV": -2.87, "lower_mark_eV": -5.6, "upper_mark_eV": -0.5}}, "states_at_the_fermi_level_per_eV_per_atom": 0.54, "mean_states_per_eV_per_atom_in_ranges_from_the_fermi_level": {"−1.5 to 0 eV": 0.62, "−0.3 to 0 eV": 0.47, "0 to 0.3 eV": 0.42, "0 to 1.5 eV": 0.51}, "shares_at_the_fermi_level_percent": {"Zr 4d": 45, "Ga 4p": 27, "Rh 4d": 14, "Ru 4d": 7, "Ga 4s": 1, "the rest": 6}, "states_at_the_fermi_level_per_eV_per_atom_of_its_element": {"Zr 4d": 0.73, "Ru 4d": 0.36, "Rh 4d": 0.34, "Ga 4s": 0.014, "Ga 4p": 0.44}}, "ground_state": {"method": "r²SCAN", "program": "our DFT code", "energy_above_hull_meV_per_atom": 13, "magnetic_order": "none"}, "notes_on_the_results": {"notes": ["Within 1.5 eV of the Fermi level the density of states, per eV and atom and averaged over about 0.1 eV, is highest (0.90) at the lower end of that range. Within 1.5 eV of the Fermi level it is lowest (0.27) at +0.30 eV."]}, "run_times": {"this_property": ["Our DFT code, r²SCAN single point with density of states (9 atoms, 396 k-points, 2,420-point k-mesh for the density of states): 23 s on 16 vCPUs (AMD EPYC)."]}}